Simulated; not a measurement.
{"subject": "Segregation of P in place of Ir to the Σ3 (111)[1-10] symmetric tilt boundary of IrAl (CsCl type)", "series": ["Guests in place of Ir at the Σ3 (111)[1-10] symmetric tilt boundary of IrAl (CsCl type), in which the guest changes", "P in place of Ir at the grain boundaries of IrAl (CsCl type), in which the boundary changes"], "method": "Plane-wave PAW r²SCAN, at a cutoff of 570 eV, with no spin–orbit coupling, zero-point energy or entropy. The periodic cell has 128 sites and one guest for every 0.62 nm² of the boundary, 8.5 Å from its images. Its size is fixed, and its second boundary, whose atoms are held, is 14.5 Å away. The learned potential PET-MAD proposed forms at the boundary from 24 starts. r²SCAN relaxed 2 of those forms, mostly the likeliest to be lowest. The perfect crystal, in a cell of 128 sites, was searched likewise. Throughout, the perfect crystal included, the guest replaces one Ir atom. It may prefer another sort of site, which isn't compared here. A guest beside a vacancy wasn't tried, and a large one may lie lower there. Relaxations ran to 0.015 eV/Å, looser than the program's default, on 6 k-points with a Gaussian smearing of 0.25 eV. Each energy is a single point on 32 k-points, at a smearing of 0.15 eV, with a search for lower electronic states, extrapolated to no smearing. In those the program solves a few k-points and interpolates to the rest, which isn't its default, and the search's trials take a coarser mesh. The other cells' meshes are about as dense. The other methods are such single points on r²SCAN's lowest structures, scaled to their own volume of IrAl: PBEsol (330 eV, lengths × 0.9984) and RPBE (330 eV, lengths × 1.0128). Neighbours are an element's atoms up to 1.25 times as far as its nearest. A segregation energy is a form's energy less that of the guest's lowest form in the perfect crystal, so a negative one means that the boundary binds it. Whether the guest would dissolve or precipitate isn't tested.", "known_errors": "In our tests on 6 cases in conducting compounds, twice the area moved the lowest segregation energy by 0.03 eV on average (3% of the mean size, and at most 0.05 eV), and the change in the work of separation by 0.02 eV on average (2% of the mean size, and at most 0.03 eV). Harder searches on other potentials found a form over 0.05 eV lower, in the bulk or at the boundary, in 1 of 20 random cases, and on the faces in 1 of 20. The wider cells were of NiAl, RuAl and TiN, the searches were in those, ZrN and TaN, and neither had a silicide or an antisite. Perfect IrAl is barely stable against vacancies, and in r²SCAN slightly unstable. ", "lab_check": "Too few measurements could be compared to pass or fail our segregation energies in conducting compounds. Against the only one, a loosely measured free energy in NiAl, r²SCAN bound the guest too strongly, by 438% of the measured size.", "clean_boundary": {"method": "r²SCAN", "crystal": "CsCl type", "sigma": 3, "disorientation_deg": 60.0, "energy_J_m2": 1.556, "excess_volume_A": 0.63, "work_of_separation_J_m2": 3.53, "roomiest_hole_radius_A": 2.11, "roomiest_hole_radius_in_the_bulk_A": 1.67, "repeat_in_coincidence_cells": 1, "found_by": "A search of 949 trials on interatomic potentials, ranked by the learned PET-MAD, varied the grains' slide, the boundary's number of atoms and its repeat, at the crystal's composition. r²SCAN relaxed the lowest candidates, and this is the lowest of those that ended soundly, or the simplest that ties with it."}, "in_the_perfect_crystal": [{"form": "in place of Ir", "r²SCAN": {"site_without_the_guest": {"neighbours": "8 Al at a mean 2.59 Å and 6 Ir at a mean 2.99 Å", "Voronoi_volume_A3": 13.4}, "guest_to_neighbours_A": {"Al": [2.6, 2.6, 2.6, 2.6, 2.6, 2.6, 2.6, 2.6], "Ir": [3.01, 3.01, 3.01, 3.01, 3.01, 3.01]}, "guest_Voronoi_volume_A3": 13.6, "largest_move_of_the_host_A": 0.02, "guest_Bader_charge_e": -1.3}}], "at_the_boundary": [{"form": "in place of Ir, 1.3 Å from the plane (the roomiest site)", "such_places_per_nm2": 12.88, "r²SCAN": {"site_without_the_guest": {"neighbours": "7 Al at a mean 2.62 Å and 4 Ir at a mean 2.87 Å", "Voronoi_volume_A3": 14.3}, "guest_to_neighbours_A": {"Ir": [2.25], "Al": [2.66, 2.66, 2.66, 2.67, 2.93, 2.94, 2.94]}, "guest_Voronoi_volume_A3": 15.6, "largest_move_of_the_host_A": 0.25, "guest_Bader_charge_e": -1.04, "segregation_energy_eV": -2.02}}, {"form": "in place of Ir, 1.7 Å from the plane (the tightest site)", "such_places_per_nm2": 12.88, "r²SCAN": {"site_without_the_guest": {"neighbours": "8 Al at a mean 2.65 Å and 6 Ir at a mean 2.97 Å", "Voronoi_volume_A3": 13.9}, "guest_off_that_site_A": 1.29, "guest_to_neighbours_A": {"Al": [2.26, 2.55, 2.55, 2.55], "Ir": [2.46, 2.46, 2.46]}, "guest_Voronoi_volume_A3": 14.2, "largest_move_of_the_host_A": 0.57, "guest_Bader_charge_e": -1.13, "segregation_energy_eV": -1.09}}], "lowest_form": {"segregation_energy_eV": {"r²SCAN": -2.02, "PBEsol": -1.75, "RPBE": -1.68}, "agreement": "The methods agree on the sign. In r²SCAN, PBEsol and RPBE the boundary binds the guest. They span 0.34 eV, or 17% of the largest."}, "cohesion": {"method": "The cell is parted at the weakest cut that was found for the clean boundary (others may be as weak) by 13 Å of vacuum, with a dipole correction, and relaxed. The change in the work of separation is the guest's energy on the faces less that in its lowest form at the boundary (Rice and Wang's measure), so a positive one strengthens it and a negative one embrittles it. This is ideal brittle parting, with no plasticity, and it matters only as far as the guest gathers there. r²SCAN relaxed 3 of the potential's forms on the faces.", "lab_check": "Too few measurements could be compared to pass or fail our changes to cohesion in conducting compounds. r²SCAN had the right sign for 0 of 2 guests that mechanical tests find to strengthen NiAl's boundaries, or for 2 of 2 with the guest left where the cut finds it. No other compound was checked.", "doubts": ["Some of these results are doubtful; see the notes after them."], "with_the_guest_in_its_lowest_form_on_or_just_under_either_face": {"form": "0.5 Å beyond the outermost plane of a face that ends in Ir, with one Ir site left empty 2.1 Å away", "r²SCAN": {"site_without_the_guest": {"neighbours": "7 Al at a mean 2.59 Å and 6 Ir at a mean 2.94 Å", "Voronoi_volume_A3": 14.7}, "guest_off_that_site_A": 2.06, "guest_to_neighbours_A": {"Ir": [2.3, 2.3, 2.3], "Al": [2.73, 2.73, 2.73]}, "largest_move_of_the_host_A": 0.2, "guest_Bader_charge_e": -0.06, "change_in_work_function_eV": 0.12}}, "with_the_guest_left_where_that_cut_finds_it": {"form": "in place of Ir, 0.5 Å beyond the outermost plane of a face", "r²SCAN": {"site_without_the_guest": {"neighbours": "4 Al at a mean 2.49 Å and 3 Ir at a mean 2.85 Å"}, "guest_off_that_site_A": 1.47, "guest_to_neighbours_A": {"Ir": [2.29], "Al": [2.48, 2.48, 2.98]}, "largest_move_of_the_host_A": 0.24, "guest_Bader_charge_e": -0.89, "change_in_work_function_eV": -0.19, "segregation_energy_eV": -3.98}, "change_in_work_of_separation_eV_per_guest": {"r²SCAN": -1.96, "PBEsol": -1.78, "RPBE": -1.73}}, "notes_on_the_results": {"doubts": ["Relaxed again without the guest, the host of the form that the cut leaves ends in another form, 0.33 eV below the clean parted cell in r²SCAN. The guest's energies there count from that host. If it takes that form only once the guest has gone, they're too high by as much.", "In r²SCAN, on the faces, the cell without the guest is magnetic, which may be an artefact.", "So its faces are metastable, and the value of a guest that disturbs them is unsure by up to about 0.3 eV."]}}, "structure": {"about": "The lowest form at the boundary, relaxed in r²SCAN, in Å, from the guest outwards. The boundary is normal to z.", "cell": [[8.467, 0.0, 0.0], [4.234, 7.333, 0.0], [0.0, 0.0, 28.918]], "atoms": "P 0.00 0.00 0.00; Ir 0.01 0.01 2.25; Al 0.01 -2.50 -0.88; Al -2.16 1.26 -0.88; Al 0.01 0.01 -2.66; Al 2.18 1.26 -0.89; Al -2.31 -1.33 1.22; Al 0.01 2.68 1.22; Al 2.33 -1.33 1.22; Ir -2.07 -1.19 -1.81; Ir 2.10 -1.20 -1.82; Ir 0.01 2.42 -1.82; Al -2.09 1.22 3.05; Al 0.01 -2.42 3.05; Al 2.12 1.22 3.05; Ir -2.12 -3.65 -0.19; Ir -4.23 -0.01 -0.19; Ir 0.01 -2.42 -3.53; Ir -2.10 1.22 -3.53; Ir 2.12 1.22 -3.53; Ir -2.09 -1.21 4.07; Ir 0.01 2.43 4.06; Ir 2.12 -1.21 4.06; Al 0.01 0.01 4.87; Ir -4.22 0.01 2.44; Ir -2.10 -3.66 2.44; Al -4.22 -2.44 -0.85; Al -2.11 -3.66 -2.67; Al -4.22 0.00 -2.67; Al -2.10 -1.21 -4.37; Al 2.12 -1.21 -4.37; Al 0.01 2.45 -4.37; Al 4.24 2.45 1.14; Ir 4.24 2.45 -1.87; Ir 0.01 0.01 -5.26; Al -4.22 -2.44 3.14; Ir -4.22 -2.44 -3.54; Ir -2.10 1.23 5.77; Ir 0.01 -2.43 5.77; Ir 2.12 1.22 5.77; Ir 4.25 2.45 4.08; Al -4.22 0.02 4.91; Al -2.09 -3.66 4.91; Al 4.24 2.45 -4.38; Al 0.01 -2.44 -6.11; Al -2.11 1.23 -6.11; Al 2.13 1.23 -6.11; Ir -2.11 -3.66 -5.25; Ir -4.22 0.01 -5.25; Al -2.10 -1.21 6.60; Al 0.01 2.45 6.60; Al 2.13 -1.21 6.60; Ir -6.33 -3.65 -0.19; Ir -2.11 -1.22 -6.96; Ir 2.13 -1.22 -6.96; Ir 0.01 2.45 -6.96; Ir 0.01 0.01 7.49; Ir -4.22 -2.44 5.77; Ir -6.34 -3.66 2.44; Al -6.34 -3.66 -2.67; Al -4.22 -2.44 -6.12; Al 0.01 0.01 -7.85; Al 4.25 2.45 6.60; Ir 4.24 2.45 -6.97; Ir -4.22 0.01 7.49; Ir -2.11 -3.66 7.49; Al -2.10 1.23 8.34; Al 0.01 -2.44 8.34; Al 2.13 1.23 8.34; Al -6.35 -3.66 4.91; Al -2.11 -3.66 -7.85; Al -4.22 0.01 -7.85; Ir -6.34 -3.66 -5.25; Ir 0.01 -2.44 -8.68; Ir -2.11 1.23 -8.68; Ir 2.12 1.23 -8.68; Ir -2.11 -1.22 9.20; Ir 0.01 2.45 9.20; Ir 2.13 -1.22 9.20; Al -4.22 -2.44 8.35; Al -2.11 -1.22 -9.56; Al 2.13 -1.22 -9.56; Al 0.01 2.45 -9.56; Ir -4.23 -2.44 -8.68; Al 0.01 0.01 10.08; Ir 0.01 0.01 -10.37; Ir 4.24 2.45 9.19; Ir -6.34 -3.66 7.49; Al -6.34 -3.66 -7.85; Al 4.24 2.45 -9.56; Al -4.22 0.01 10.08; Al -2.11 -3.66 10.08; Ir -2.11 1.23 10.91; Ir 0.01 -2.44 10.91; Ir 2.13 1.23 10.91; Ir -4.23 0.01 -10.37; Ir -2.11 -3.66 -10.37; Al 0.01 -2.44 -11.39; Al -2.11 1.23 -11.39; Al 2.12 1.23 -11.39; Ir -4.22 -2.44 10.91; Al -2.11 -1.22 11.79; Al 2.13 -1.22 11.79; Al 0.01 2.45 11.79; Ir -2.11 -1.22 -12.06; Ir 2.13 -1.22 -12.06; Ir 0.01 2.45 -12.06; Al -4.23 -2.44 -11.39; Al -6.34 -3.66 10.08; Ir 0.01 0.01 12.60; Ir -6.34 -3.66 -10.37; Al 4.24 2.45 11.79; Ir 4.24 2.45 -12.06; Ir -4.22 0.01 12.60; Ir -2.11 -3.66 12.61; Al 0.01 0.01 -13.34; Al 0.01 -2.44 13.61; Al -2.11 1.23 13.61; Al 2.12 1.23 13.61; Al -2.11 -3.66 -13.34; Al -4.23 0.01 -13.34; Al -4.23 -2.44 13.61; Ir -2.11 -1.22 14.29; Ir 2.13 -1.22 14.29; Ir 0.01 2.45 14.29; Ir -6.34 -3.66 12.61; Ir 4.24 2.45 14.29; Al -6.34 -3.66 -13.34"}, "run_times": ["relaxations with the learned potential PET-MAD, which propose the guest's sites, 3 runs (128 atoms): 62 to 191 s each on 16 vCPUs (AMD EPYC, Intel Xeon).", "r²SCAN relaxation, 10 runs (128 atoms): 139 to 1,254 s each on 8 vCPUs (AMD EPYC, Intel Xeon).", "r²SCAN single point, with a search for lower electronic states, in the DFT code, 4 runs (128 atoms): 34 to 56 s each on one H200.", "PBEsol stresses of the perfect crystal, for its lattice, in the DFT code (2 atoms): 8 s on 16 vCPUs (AMD EPYC).", "PBEsol single point, with a search for lower electronic states, in the DFT code, 5 runs (128 atoms): 16 to 23 s each on one H200.", "RPBE stresses of the perfect crystal, for its lattice, in the DFT code (2 atoms): 8 s on 16 vCPUs (AMD EPYC).", "RPBE single point, with a search for lower electronic states, in the DFT code, 6 runs (128 atoms): 18 to 31 s each on one H200.", "r²SCAN single point, with a search for lower electronic states, in the DFT code, 2 runs (128 atoms): 623 to 649 s each on 16 vCPUs (AMD EPYC).", "PBEsol single point, with a search for lower electronic states, in the DFT code (128 atoms): 258 s on 16 vCPUs (AMD EPYC).", "PBEsol single point, with a search for lower electronic states, in the DFT code, 2 runs (128 atoms): 19 to 27 s each on one H100.", "RPBE single point, with a search for lower electronic states, in the DFT code, 2 runs (128 atoms): 17 to 28 s each on one H100.", "r²SCAN relaxation, 2 runs (128 atoms): 13 to 27 s each on one H100.", "r²SCAN single point, with a search for lower electronic states, in the DFT code, 3 runs (128 atoms): 57 to 98 s each on one H100.", "r²SCAN relaxation (128 atoms): 16 s on one H200."]}